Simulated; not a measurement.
{"material": "amorphous Al₄₈Li₃₅Si₁₇ oxide", "family": "silicate glasses and oxynitrides", "design": {"base": "Al", "second": "Li", "second_percent": 35, "third": "Si", "third_percent": 17, "fourth": null, "fourth_percent": 0, "nitrogen": 0}, "nominal_atomic_percent": {"Al": 21.48, "Li": 15.66, "O": 55.26, "Si": 7.61}, "method": "The learned potential PET-MAD-S 1.6 cooled 6 melts of about 102 atoms (starting temperature 3200 to 4100 K) at 88 to 110 K/ps, with its pressure corrected to DFT's, to 45% of their starting temperature, and then to 300 K in a few ps. r²SCAN+rVV10 then relaxed each glass's atoms and volume at 0 K. Springs kept the hot anions from pairing. So fast a quench leaves more disorder than a real glass has, and the composition may really crystallise or unmix. VASP then calculated the cells in r²SCAN+rVV10 at one k-point, without spin. A cell counts as relaxed if no force is over 0.15 eV/Å. A learned potential proposes how the ions follow a strain or a field, and directions in which it slides are pinned. That can leave one cell's modulus a fifth too high. The moduli are Voigt's averages, an upper bound. Neighbours are counted within 1.32 times the cation's usual distance to its three nearest anions, and their means are over the cations. The mean bond length averages each kind of bond's median. The formation energy is from the elements' crystals and molecules, whose runs had their own cutoff and k-meshes, with no correction. The electrons' responses are plain r²SCAN's. The spectrum is of independent electrons on a finer mesh, with the empty bands raised by HSE06's shift. Tauc's line is fitted where α is 30,000 to 200,000 per cm, and no gap is given where it ends well below the cells' lowest transitions. The index is at 633 nm, from ε∞ in a finite field, with that spectrum's dispersion.", "check_against_measurements": {"summary": "Against measurements on dense films and bulk glasses of oxides and oxynitrides, this method's mean error, and its root-mean-square error in a change, were: density 1% low and 5% (45 cases); Young's modulus 18% low and 21% (29 cases); index 1% high and 3% (34 cases); dielectric constant κ 3% low and 37% (76 cases); Tauc gap 13% low and 23% (31 cases, and 1 with no value). Over amorphous materials of all sorts, they were 1% high and 2% for 50 bond lengths, and 1% high and 13% for 53 coordination numbers. No formation energy or thermal conductivity was compared.", "properties": {"density": {"bar": "met", "least_change_taken_as_resolved": "12%"}, "Young's modulus": {"bar": "missed, with an error in a change of 21% (23% among films), against a bar of 11% and 64% for predicting no change", "least_change_taken_as_resolved": "26%"}, "refractive index": {"bar": "missed, with an error in a change of 4.1% among films, against a bar of 3.5% and 19% for predicting no change", "least_change_taken_as_resolved": "7%"}, "dielectric constant κ": {"bar": "missed, with an error in a change of 37% (45% among films), against a bar of 15% and 90% for predicting no change", "least_change_taken_as_resolved": "57%"}, "Tauc gap": {"bar": "missed, with an error in a change of 23%, against a bar of 9% and 39% for predicting no change", "least_change_taken_as_resolved": "26%"}, "mean bond length": {"bar": "missed, with an error in a change of 2.7% among films, against a bar of 2% and 22% for predicting no change", "least_change_taken_as_resolved": "4%"}, "mean coordination number": {"bar": "missed, with an error in a change of 13% (15% among films), against a bar of 10% and 69% for predicting no change", "least_change_taken_as_resolved": "17%"}}}, "density_g_per_cm3": {"mean": 2.602, "standard_error": 0.021, "cells": 6}, "youngs_modulus_gpa": {"mean": 100.288, "standard_error": 4.612, "cells": 6}, "refractive_index": {"mean": 1.595, "standard_error": 0.007, "cells": 4}, "static_dielectric_constant": {"mean": 7.742, "standard_error": 0.32, "cells": 4}, "tauc_gap_ev": {"mean": 5.836, "standard_error": 0.069, "cells": 4}, "mean_coordination": {"mean": 4.047, "standard_error": 0.031, "cells": 6}, "mean_bond_length_angstrom": {"mean": 1.827, "standard_error": 0.004, "cells": 6}, "formation_energy_ev_per_atom": {"mean": -2.964, "standard_error": 0.004, "cells": 6}, "reuss_lower_bound_on_youngs_modulus_gpa": 91.386, "neighbours": {"Al": {"O": {"number": 4.167, "median_distance_angstrom": 1.772}}, "Li": {"O": {"number": 3.906, "median_distance_angstrom": 2.006}}, "O": {"Al": {"number": 1.618, "median_distance_angstrom": 1.772}, "Li": {"number": 1.103, "median_distance_angstrom": 2.006}, "Si": {"number": 0.553, "median_distance_angstrom": 1.63}}, "Si": {"O": {"number": 4.0, "median_distance_angstrom": 1.63}}}, "spectrum": {"note": "Near and below the gap it includes the defect states that so fast a quench leaves.", "photon_energy_ev": [4.8, 5.3, 5.8, 6.3, 6.8, 7.3, 7.8, 8.3, 8.8], "epsilon_2": [0.0, 0.005, 0.013, 0.063, 0.169, 0.336, 0.572, 0.768, 1.0]}, "notes_on_the_results": {"remarks": ["HSE06's highest filled and lowest empty levels at Γ, which may be a defect's, lie 5.23, 5.60, 4.58, 5.58 eV apart in the cells. It puts the six levels on each side of the gap 1.15 eV further apart, on average, than r²SCAN does.", "Tauc's line is fitted to the cells' mean r²SCAN spectrum of independent electrons, raised by that much, where α is 30,000 to 200,000 cm⁻¹. α first reaches 10,000 cm⁻¹ at 6.30 eV and 100,000 cm⁻¹ at 7.60 eV.", "The cells' own indices are 1.584, 1.613, 1.598, 1.587, and those cells' mean density is 2.606 g/cm³."]}, "run_times": ["melt and quench on the learned potential PET-MAD-S 1.6 (with VASP's single points, to correct its pressure), 6 runs (100 to 103 atoms): 6,308 to 7,014 s each on 4 vCPUs (AMD EPYC).", "r²SCAN+rVV10 relaxation in VASP, 6 runs (100 to 103 atoms): 211 to 345 s each on 16 vCPUs (AMD EPYC).", "r²SCAN response to a field in VASP, 4 runs (100 to 103 atoms): 522 to 887 s each on 16 vCPUs (AMD EPYC, Intel Xeon).", "r²SCAN+rVV10 force constants in VASP, 4 runs (100 to 103 atoms): 385 to 610 s each on 16 vCPUs (AMD EPYC, Intel Xeon).", "r²SCAN+rVV10 elastic constants in VASP, 6 runs (100 to 103 atoms): 539 to 919 s each on 16 vCPUs (AMD EPYC, Intel Xeon).", "HSE06 levels in VASP, 4 runs (100 to 103 atoms): 106 to 130 s each on 16 vCPUs (AMD EPYC).", "r²SCAN optical spectrum in VASP, 4 runs (100 to 103 atoms): 313 to 546 s each on 16 vCPUs (AMD EPYC, Intel Xeon)."]}